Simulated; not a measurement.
{"formula": "Au2O(SeO3)2", "space_group": "Pba2", "property": "refractive index and optical absorption", "method": {"name": "r²SCAN+rVV10 by independent particles, moved to HSE06's gap, without excitons, local fields, phonons or spin–orbit coupling", "program": "dft", "known_error": "In our tests on 54 crystals with direct gaps over 1.2 eV, it missed the refractive index measured below the gap by 3% on average, while Abbe numbers were about a quarter too high, and absorption near the edge was often only half the measured."}, "notes": ["Local fields would lower the index and the absorption most for light polarised perpendicular to its layers. In our tests on four layered semiconductors, that index less the one within the layers was 0.2 to 0.6 too high, so a large birefringence may be half the real one, and a small one many times too small or of the wrong sign. If p, d or f levels of Au form a band edge, spin–orbit coupling mixes them, which can brighten a weak or forbidden transition, though not one that parity forbids, and can shrink the spread between polarisations.", "The onsets share the error of HSE06's gap. In our tests on 150 semiconductors to which it gave 1 to 4 eV, HSE06 missed the measured gap by 0.3 eV on average, and was up to about 1 eV too narrow in ionic ones.", "Coordinates of k are in the reciprocal axes of the conventional cell.", "The remaining notes are on the crystal's structure and ground state.", "In our tests on compounds of Rh, Ir, Pd, Pt or Au with oxygen or a halogen, the gap in r²SCAN+rVV10 was typically 30 to 50% narrower than HSE06's, which may itself be too wide."], "caution": "Some of these results are doubtful; see the notes after them.", "values": {"refractive_index_at_long_wavelengths": 2.2, "electronic_permittivity": 4.84, "refractive_index_at_589_nm": 2.29, "refractive_index_at_589_nm_by_polarisation": {"along a": 2.37, "along b": 2.39, "along c": 2.11}, "birefringence_at_long_wavelengths": 0.242, "birefringence_at_589_nm": 0.277, "abbe_number": 17, "onset_of_direct_absorption_at_1_per_μm_eV": 3.42, "onset_above_band_gap_eV": 0.42, "onset_of_direct_absorption_at_10_per_μm_eV": 4.0, "direct_absorption_at_589_nm_per_μm": 0, "efficiency_of_an_ideal_solar_cell_0.5_μm_thick_by_direct_absorption_percent": 2.0}, "structure": {"cell": {"a": 6.911, "b": 11.419, "c": 3.977}, "sites": [["Au", "4c", 0.1927, 0.0645, 0], ["Se", "4c", 0.1059, 0.3271, 0.2644], ["O", "2a", 0, 0, 0.6879], ["O", "4c", 0.0324, 0.2107, 0.0148], ["O", "4c", 0.1223, 0.6247, 0.3614], ["O", "4c", 0.1587, 0.4173, 0.9298]], "relaxed_in": "r²SCAN+rVV10", "starting_structure": "a calculated one from the Materials Project"}, "ground_state": {"method": "r²SCAN+rVV10", "program": "dft", "energy_above_hull_meV_per_atom": 5, "magnetic_order": "none"}, "notes_on_the_results": {"notes": ["Every transition is moved up by 1.30 eV, which makes the least direct gap 3.00 eV, as in HSE06. That is also its band gap.", "The transition across r²SCAN+rVV10's least direct gap, at the zone-boundary point k = (0, 0, 0.5), is weak: its Kane energy 2|p|²/m is 0.02 eV, as a mean over polarisations (0.05 along a, 0.00 along b and 0.00 along c). That is summed over the 2 transitions within about 0.03 eV of the lowest. The first transition at that point whose mean Kane energy is 1 eV or more lies 1.98 eV higher.", "Direct absorption that is under 1 per μm, but can still matter in a thick piece, begins at the least direct gap of 3.00 eV.", "Some polarisation reaches 1 per μm at 3.37 eV, and at 3.55 eV all of them do, a spread of 0.18 eV. By axis, it is first reached at 3.38 eV along a, 3.37 eV along b and 3.55 eV along c.", "Up to 10 eV, the mean ε₂, smoothed, has peaks of 6.8 at 5.0 eV, 5.3 at 7.6 eV and 4.1 at 9.0 eV.", "Sunlight (AM1.5G) offers 1.9 mA/cm² above the band gap of 3.00 eV, of which a film 500 nm thick on a mirror, with no reflection at its front, absorbs 0.8. With only the radiative loss of a perfect absorber with that gap, a film's efficiency would be 2.0%.", "Spin–orbit coupling, which is left out, widens the least direct gap by 0.06 eV, and may move the onsets by as much."]}, "run_times": {"this_property": ["HSE06 single point with band energies (22 atoms, 30 k-points, bands at 2 k-points): 46 s on 16 vCPUs (AMD EPYC).", "r²SCAN+rVV10 single point with independent-particle optics, 2 runs (22 atoms, 60 k-points): 43 s (1 k-point for the optics, 32 empty bands) and 8.2 min (67 empty bands) on 4 vCPUs (AMD EPYC).", "Together these used 48 vCPU-minutes."]}}